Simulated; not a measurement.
{"formula": "CuInCr4S8", "space_group": "R3m", "property": "plasma frequency and Fermi velocity", "method": {"name": "r²SCAN", "program": "The DFT code and BoltzTraP2 26.3.1", "known_error": "In our tests on 28 metals, its plasma frequencies missed the measured ones by 13% in the median and were mostly too high, most of all in the magnets Fe and FeSn, at 1.7 and 2.6 times the measured."}, "notes": ["BoltzTraP2 interpolated the bands from 111 irreducible k-points. The sums over the Fermi surface are at 300 K, without spin–orbit coupling. The plasma frequency is Drude's, unscreened. All electrons are taken to have one mean free path λ, which isn't calculated. Correlations that make electrons heavier are left out.", "These are the figures of the magnetic order that is given, and can change much with that order.", "The remaining notes are on the crystal's structure and ground state.", "Without a U, r²SCAN can turn an insulating sulfide or selenide with moments into a metal, as r²SCAN did GaV₄S₈ in our tests, though most such metals had no gap in HSE06 either.", "r²SCAN can give a metal moments that are too large, or that the real one lacks, and can choose the wrong order."], "caution": "The crystal's structure or ground state is in some doubt; see the notes after the results.", "values": {"plasma_frequency_eV": 1.21, "rms_fermi_velocity_1e5_m_per_s": 1.79, "resistivity_times_mean_free_path_1e-16_ohm_m2": 63.9, "lowest_plasma_frequency_eV": 1.16, "highest_plasma_frequency_eV": 1.24, "resistivity_times_mean_free_path_along_best_axis_1e-16_ohm_m2": 62.5, "resistivity_times_mean_free_path_along_worst_axis_1e-16_ohm_m2": 66.7, "spin_polarisation_of_current_percent": 100}, "structure": {"cell": {"a": 7.081, "c": 17.882}, "sites": [["Cu", "3a", 0, 0, 0], ["In", "3a", 0, 0, 0.3686], ["Cr", "3a", 0, 0, 0.7447], ["Cr", "9b", 0.1631, 0.8369, 0.2063], ["S", "3a", 0, 0, 0.1309], ["S", "3a", 0, 0, 0.6121], ["S", "9b", 0.1612, 0.8388, 0.4645], ["S", "9b", 0.1705, 0.8295, 0.9471]], "relaxed_in": "r²SCAN", "starting_structure": "a calculated one from the Materials Project"}, "ground_state": {"method": "r²SCAN", "program": "dft", "energy_above_hull_meV_per_atom": 111, "magnetic_order": "ferromagnetic"}, "notes_on_the_results": {"notes": ["The plasma frequency is 1.24 eV in the ab plane and 1.16 along c, with a root mean square of 1.21.", "The resistivity times λ is 62.5 × 10⁻¹⁶ Ω m² in the ab plane and 66.7 along c, with a harmonic mean of 63.9.", "The mean plasma frequency is 1.21 eV for the majority spin and 0.00 eV for the minority spin, which add in squares. In these sums the two spins have 0.32 and 0.00 states per eV and atom. With one relaxation time, the current's spin polarisation is 100%, in favour of the majority spin.", "The remaining notes are on the crystal's structure and ground state.", "The crystal lies 111 meV per atom above another structure of this formula, one built by analogy with a form of AgInCr₄S₈, in space group F-43m.", "The Cr ions lie on a symmetry axis and, by a rough count from the net moment, may have their d level partly filled, and no run started from a Jahn–Teller distortion that alternates from ion to ion. So r²SCAN could have missed a gap that needs such a distortion, or an order of the orbitals or charges."]}, "run_times": {"this_property": ["r²SCAN single point with band energies, 3 runs (14 atoms, 392 k-points, spin-polarised): from 26 s (bands at 44 k-points) to 84 s (bands at 320 k-points) on 16 vCPUs (AMD EPYC), summing to 2.7 min.", "BoltzTraP2, band interpolation and Boltzmann transport, 2 runs (14 atoms, 7 bands): 3 s (44 irreducible k-points) and 3 s (111 irreducible k-points) on 4 vCPUs (AMD EPYC).", "Together these used 43 vCPU-minutes."]}}